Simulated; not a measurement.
{"pair": "C–Ne", "atomic_numbers": [6, 10], "series": ["Short-range repulsion between C and another atom", "Short-range repulsion between Ne and another atom"], "about": "The energy of two neutral atoms as they're pushed together, over that of the separate atoms in the same method. It sets how an ion scatters and slows in plasma etching, sputtering and implantation. Each value is that of the lowest electronic state found with the nuclei at rest. A real collision can be too fast to stay in that state, and can eject electrons, and in a solid the neighbours change the last few eV.", "method": "All-electron calculations in PySCF, spin-unrestricted, with scalar relativity (spin-free X2C), Gaussian nuclei, density fitting and no spin–orbit coupling. The basis is Dyall's uncontracted all-electron triple-zeta one, to which we added even-tempered diffuse functions, and d and f functions in its gaps. It has no counterpoise correction. Of the functionals, r²SCAN is the main one, and only ωB97M-V has a term for dispersion.", "search": "At each distance r²SCAN searched the spins and the numbers of filled σ, π, δ and φ orbitals, in the like double-zeta basis, with real orbitals and the symmetry C2v. It moved one electron at a time, tried the neighbouring distances' configurations and orbitals, and tried opposite spins on the two atoms. The other methods ranked up to twelve of its configurations within 2 eV of its lowest, in that basis. Its own lowest few and each of theirs were then run in the triple-zeta basis, where each method gives its lowest. They all start from r²SCAN's orbitals, so they can miss a state that it puts higher or lacks, as where Hartree–Fock would part the two spins further, or slide into another of the same symmetry. No solution's stability was tested, so one may be a saddle point, and too high. For each free atom, up to eight within 2 eV were run in every method. A d-block atom was also run from every high-spin filling of its s and d orbitals, and of their hybrids. Under about 100 eV, Hartree–Fock then made a like search of its own for the pair, and gives the lower of its two results. MP2 and CCSD(T) weren't run on that search's states.", "correlated_methods": "CCSD(T) is unrestricted MP2 in the triple-zeta basis, plus the difference between CCSD(T) and MP2 in the double-zeta one, without its highest empty orbitals. For the pair it's the lowest over the configurations that are lowest in r²SCAN, ωB97M-V or MP2. A run with an amplitude over 0.6 has broken down, and isn't counted, for the pair or for an atom. CCSD(T) also needs the same Hartree–Fock determinant in both bases. So under 100 eV it isn't given where a jump in the difference between their MP2 correlation energies suggests otherwise, as at about 0.2% of points. MP2 and CCSD(T) correlate all 16 electrons.", "formulas": "ZBL, Kr–C and Molière aren't calculations of this pair. They're the general screened Coulomb formulas that simulators of sputtering and implantation use, with the last two on Firsov's screening length, as in SDTrimSP's manual (Mutzke et al., report IPP 2019-02).", "numerical_checks": "A sample of 89 pairs was searched again, about twice as widely. Atoms with open d shells are the hardest to search, and there is one such atom in 39 of those pairs, and two in 14. Of the sample's 1845 distances, the second search was over 0.05 eV lower at 5 (at worst by 0.08 eV, for Mg–La at 2.2 Å, or 4% of its energy of 2.11 eV), and the first at 4 (at worst by 0.12 eV, for Br–Zr at 2 Å, or 7.1% of its energy of -1.67 eV). At 24 test geometries of 12 pairs, a much finer grid, exact integrals on the same density, and dropping fewer nearly dependent functions each moved r²SCAN's repulsion by at most 0.004 eV, and at most 0.7%.", "lab_check": "This sort of pair hasn't been checked against measurements, which we have only for pairs of noble gases. Pairs of noble gases missed our check against 26 curves of 14 pairs, which were fitted to the scattering of fast beams between 1954 and 1974, and mostly come from one review (Leonas, Sov. Phys. Usp. 15, 266 (1973)). At the middles of those curves, from 0.4 to 78 eV, r²SCAN's closest approach is off by a mean 5.4% (the mark was 5%, the signed mean is +3.7% and the worst 13%), CCSD(T)'s by 5.4% and the ZBL formula's by 9.7%. In its changes between pairs, of a mean 0.61 Å, r²SCAN is off by 21% (the mark was a third), with the right sign in 219 of the 222 over 0.1 Å.", "free_atoms_in_r²SCAN": {"C": {"spin": 2, "highest_filled_level_eV": -6.57}, "Ne": {"spin": 0, "highest_filled_level_eV": -13.97}}, "energies_eV": [{"distance_Å": 0.07, "r²SCAN": 7914.7, "LDA": 7912.4, "PBE0": 7915.8, "ωB97M-V": 7917.2, "Hartree–Fock": 7918.6, "MP2": 7916.9, "CCSD(T)": 7916.9, "ZBL": 7656.6, "Kr–C": 8071.2, "Molière": 7676.1}, {"distance_Å": 0.1, "r²SCAN": 4734.2, "LDA": 4730.5, "PBE0": 4734.9, "ωB97M-V": 4736.5, "Hartree–Fock": 4737.9, "MP2": 4736.1, "CCSD(T)": 4736.2, "ZBL": 4535.4, "Kr–C": 4827.9, "Molière": 4601.8}, {"distance_Å": 0.125, "r²SCAN": 3328.5, "LDA": 3324.7, "PBE0": 3328.8, "ωB97M-V": 3330.2, "Hartree–Fock": 3331.2, "MP2": 3329.7, "CCSD(T)": 3329.8, "ZBL": 3190.0, "Kr–C": 3419.7, "Molière": 3266.3}, {"distance_Å": 0.15, "r²SCAN": 2444.5, "LDA": 2440.7, "PBE0": 2444.6, "ωB97M-V": 2445.8, "Hartree–Fock": 2446.3, "MP2": 2445.1, "CCSD(T)": 2445.2, "ZBL": 2353.7, "Kr–C": 2541.6, "Molière": 2431.4}, {"distance_Å": 0.2, "r²SCAN": 1451.2, "LDA": 1447.3, "PBE0": 1450.9, "ωB97M-V": 1451.9, "Hartree–Fock": 1451.9, "MP2": 1451.2, "CCSD(T)": 1451.1, "ZBL": 1405.3, "Kr–C": 1543.7, "Molière": 1480.4}, {"distance_Å": 0.25, "r²SCAN": 953.1, "LDA": 949.1, "PBE0": 952.6, "ωB97M-V": 953.7, "Hartree–Fock": 953.6, "MP2": 953.2, "CCSD(T)": 953.0, "ZBL": 908.5, "Kr–C": 1018.8, "Molière": 981.2}, {"distance_Å": 0.3, "r²SCAN": 669.1, "LDA": 664.8, "PBE0": 668.7, "ωB97M-V": 669.6, "Hartree–Fock": 670.6, "MP2": 670.1, "CCSD(T)": 670.4, "ZBL": 619.0, "Kr–C": 709.9, "Molière": 689.5}, {"distance_Å": 0.35, "r²SCAN": 476.8, "LDA": 473.1, "PBE0": 476.4, "ωB97M-V": 477.2, "Hartree–Fock": 478.7, "MP2": 477.7, "CCSD(T)": 478.0, "ZBL": 438.0, "Kr–C": 514.0, "Molière": 505.8}, {"distance_Å": 0.4, "r²SCAN": 341.5, "LDA": 338.4, "PBE0": 341.1, "ωB97M-V": 341.9, "Hartree–Fock": 342.8, "MP2": 342.1, "CCSD(T)": 342.4, "ZBL": 319.2, "Kr–C": 382.9, "Molière": 383.4}, {"distance_Å": 0.45, "r²SCAN": 245.7, "LDA": 243.1, "PBE0": 245.4, "ωB97M-V": 246.0, "Hartree–Fock": 246.6, "MP2": 246.1, "CCSD(T)": 246.4, "ZBL": 238.2, "Kr–C": 291.5, "Molière": 298.2}, {"distance_Å": 0.5, "r²SCAN": 178.1, "LDA": 175.8, "PBE0": 177.8, "ωB97M-V": 178.3, "Hartree–Fock": 178.7, "MP2": 178.4, "CCSD(T)": 178.7, "ZBL": 181.3, "Kr–C": 225.9, "Molière": 236.7}, {"distance_Å": 0.6, "r²SCAN": 96.26, "LDA": 94.42, "PBE0": 95.98, "ωB97M-V": 96.36, "Hartree–Fock": 96.83, "MP2": 96.55, "CCSD(T)": 96.75, "ZBL": 110.1, "Kr–C": 141.5, "Molière": 156.0}, {"distance_Å": 0.7, "r²SCAN": 53.55, "LDA": 51.97, "PBE0": 53.46, "ωB97M-V": 53.8, "Hartree–Fock": 54.8, "MP2": 54.08, "CCSD(T)": 54.27, "ZBL": 70.24, "Kr–C": 92.51, "Molière": 107.2}, {"distance_Å": 0.8, "r²SCAN": 30.72, "LDA": 29.34, "PBE0": 30.61, "ωB97M-V": 30.91, "Hartree–Fock": 31.79, "MP2": 31.14, "CCSD(T)": 31.31, "ZBL": 46.53, "Kr–C": 62.58, "Molière": 75.9}, {"distance_Å": 0.9, "r²SCAN": 18.23, "LDA": 17.04, "PBE0": 18.13, "ωB97M-V": 18.41, "Hartree–Fock": 19.18, "MP2": 18.62, "CCSD(T)": 18.77, "ZBL": 31.73, "Kr–C": 43.5, "Molière": 54.81}, {"distance_Å": 1.0, "r²SCAN": 11.24, "LDA": 10.23, "PBE0": 11.18, "ωB97M-V": 11.44, "Hartree–Fock": 12.14, "MP2": 11.64, "CCSD(T)": 11.76, "ZBL": 22.15, "Kr–C": 30.93, "Molière": 40.17}, {"distance_Å": 1.1, "r²SCAN": 7.217, "LDA": 6.354, "PBE0": 7.197, "ωB97M-V": 7.435, "Hartree–Fock": 8.101, "MP2": 7.63, "CCSD(T)": 7.734, "ZBL": 15.76, "Kr–C": 22.41, "Molière": 29.79}, {"distance_Å": 1.2, "r²SCAN": 4.796, "LDA": 4.053, "PBE0": 4.807, "ωB97M-V": 5.022, "Hartree–Fock": 5.664, "MP2": 5.218, "CCSD(T)": 5.303, "ZBL": 11.39, "Kr–C": 16.49, "Molière": 22.29}, {"distance_Å": 1.3, "r²SCAN": 3.26, "LDA": 2.609, "PBE0": 3.292, "ωB97M-V": 3.478, "Hartree–Fock": 4.094, "MP2": 3.678, "CCSD(T)": 3.743, "ZBL": 8.344, "Kr–C": 12.29, "Molière": 16.8}, {"distance_Å": 1.4, "r²SCAN": 2.236, "LDA": 1.659, "PBE0": 2.277, "ωB97M-V": 2.434, "Hartree–Fock": 3.006, "MP2": 2.632, "CCSD(T)": 2.678, "ZBL": 6.187, "Kr–C": 9.27, "Molière": 12.74}, {"distance_Å": 1.5, "r²SCAN": 1.529, "LDA": 1.018, "PBE0": 1.575, "ωB97M-V": 1.701, "Hartree–Fock": 2.213, "MP2": 1.888, "CCSD(T)": 1.918, "ZBL": 4.638, "Kr–C": 7.054, "Molière": 9.711}, {"distance_Å": 1.6, "r²SCAN": 1.034, "LDA": 0.587, "PBE0": 1.081, "ωB97M-V": 1.181, "Hartree–Fock": 1.621, "MP2": 1.346, "CCSD(T)": 1.364, "ZBL": 3.51, "Kr–C": 5.41, "Molière": 7.437}, {"distance_Å": 1.8, "r²SCAN": 0.445, "LDA": 0.122, "PBE0": 0.493, "ωB97M-V": 0.548, "Hartree–Fock": 0.847, "MP2": 0.66, "CCSD(T)": 0.666, "ZBL": 2.066, "Kr–C": 3.244, "Molière": 4.411}, {"distance_Å": 2.0, "r²SCAN": 0.169, "LDA": -0.051, "PBE0": 0.212, "ωB97M-V": 0.237, "Hartree–Fock": 0.427, "MP2": 0.303, "CCSD(T)": 0.306, "ZBL": 1.256, "Kr–C": 1.983, "Molière": 2.649}, {"distance_Å": 2.2, "r²SCAN": 0.05, "LDA": -0.095, "PBE0": 0.083, "ωB97M-V": 0.091, "Hartree–Fock": 0.209, "MP2": 0.129, "CCSD(T)": 0.13, "ZBL": 0.785, "Kr–C": 1.23, "Molière": 1.607}, {"distance_Å": 2.4, "r²SCAN": 0.003, "LDA": -0.089, "PBE0": 0.026, "ωB97M-V": 0.026, "Hartree–Fock": 0.1, "MP2": 0.048, "CCSD(T)": 0.048, "ZBL": 0.503, "Kr–C": 0.772, "Molière": 0.983}], "closest_approach": {"about": "The turning point of a head-on collision with that energy in the centre-of-mass frame, by interpolating each method's energies.", "values": [{"energy_eV": 1, "distance_Å": {"r²SCAN": 1.608, "LDA": 1.504, "PBE0": 1.62, "ωB97M-V": 1.644, "Hartree–Fock": 1.75, "MP2": 1.685, "CCSD(T)": 1.688, "ZBL": 2.096, "Kr–C": 2.288, "Molière": 2.393}, "formulas'_errors_in_%_of_r²SCAN's_distance": {"ZBL": 30.3, "Kr–C": 42.3, "Molière": 48.8}, "of_the_methods_but_Hartree–Fock": {"spread_in_%_of_r²SCAN's_distance": 11.5, "against_ZBL": "all stop the atoms closer together"}}, {"energy_eV": 3, "distance_Å": {"r²SCAN": 1.322, "LDA": 1.268, "PBE0": 1.325, "ωB97M-V": 1.341, "Hartree–Fock": 1.401, "MP2": 1.361, "CCSD(T)": 1.366, "ZBL": 1.658, "Kr–C": 1.831, "Molière": 1.951}, "formulas'_errors_in_%_of_r²SCAN's_distance": {"ZBL": 25.4, "Kr–C": 38.5, "Molière": 47.6}, "of_the_methods_but_Hartree–Fock": {"spread_in_%_of_r²SCAN's_distance": 7.4, "against_ZBL": "all stop the atoms closer together"}}, {"energy_eV": 10, "distance_Å": {"r²SCAN": 1.026, "LDA": 1.005, "PBE0": 1.025, "ωB97M-V": 1.03, "Hartree–Fock": 1.046, "MP2": 1.035, "CCSD(T)": 1.037, "ZBL": 1.241, "Kr–C": 1.373, "Molière": 1.489}, "formulas'_errors_in_%_of_r²SCAN's_distance": {"ZBL": 21.0, "Kr–C": 33.9, "Molière": 45.2}, "of_the_methods_but_Hartree–Fock": {"spread_in_%_of_r²SCAN's_distance": 3.2, "against_ZBL": "all stop the atoms closer together"}}, {"energy_eV": 30, "distance_Å": {"r²SCAN": 0.804, "LDA": 0.796, "PBE0": 0.804, "ωB97M-V": 0.806, "Hartree–Fock": 0.811, "MP2": 0.807, "CCSD(T)": 0.808, "ZBL": 0.915, "Kr–C": 1.009, "Molière": 1.098}, "formulas'_errors_in_%_of_r²SCAN's_distance": {"ZBL": 13.8, "Kr–C": 25.5, "Molière": 36.4}, "of_the_methods_but_Hartree–Fock": {"spread_in_%_of_r²SCAN's_distance": 1.5, "against_ZBL": "all stop the atoms closer together"}}, {"energy_eV": 100, "distance_Å": {"r²SCAN": 0.594, "LDA": 0.591, "PBE0": 0.593, "ωB97M-V": 0.594, "Hartree–Fock": 0.595, "MP2": 0.594, "CCSD(T)": 0.594, "ZBL": 0.621, "Kr–C": 0.681, "Molière": 0.72}, "formulas'_errors_in_%_of_r²SCAN's_distance": {"ZBL": 4.5, "Kr–C": 14.7, "Molière": 21.2}, "of_the_methods_but_Hartree–Fock": {"spread_in_%_of_r²SCAN's_distance": 0.7, "against_ZBL": "all stop the atoms closer together"}}, {"energy_eV": 300, "distance_Å": {"r²SCAN": 0.4196, "LDA": 0.4181, "PBE0": 0.4194, "ωB97M-V": 0.4197, "Hartree–Fock": 0.4201, "MP2": 0.4198, "CCSD(T)": 0.42, "ZBL": 0.4103, "Kr–C": 0.4446, "Molière": 0.4488}, "formulas'_errors_in_%_of_r²SCAN's_distance": {"ZBL": -2.2, "Kr–C": 6.0, "Molière": 7.0}, "of_the_methods_but_Hartree–Fock": {"spread_in_%_of_r²SCAN's_distance": 0.4, "against_ZBL": "all stop the atoms farther apart"}}, {"energy_eV": 1000, "distance_Å": {"r²SCAN": 0.2438, "LDA": 0.2433, "PBE0": 0.2437, "ωB97M-V": 0.2439, "Hartree–Fock": 0.2438, "MP2": 0.2438, "CCSD(T)": 0.2438, "ZBL": 0.2384, "Kr–C": 0.2524, "Molière": 0.2475}, "formulas'_errors_in_%_of_r²SCAN's_distance": {"ZBL": -2.2, "Kr–C": 3.5, "Molière": 1.5}, "of_the_methods_but_Hartree–Fock": {"spread_in_%_of_r²SCAN's_distance": 0.2, "against_ZBL": "all stop the atoms farther apart"}}, {"energy_eV": 3000, "distance_Å": {"r²SCAN": 0.1331, "LDA": 0.133, "PBE0": 0.1331, "ωB97M-V": 0.1331, "Hartree–Fock": 0.1332, "MP2": 0.1331, "CCSD(T)": 0.1331, "ZBL": 0.1298, "Kr–C": 0.1356, "Molière": 0.1319}, "formulas'_errors_in_%_of_r²SCAN's_distance": {"ZBL": -2.5, "Kr–C": 1.9, "Molière": -0.9}, "of_the_methods_but_Hartree–Fock": {"spread_in_%_of_r²SCAN's_distance": 0.1, "against_ZBL": "all stop the atoms farther apart"}}]}, "momentum_transfer_cross_section": {"about": "The classical scattering integral of 1 − cos θ over the impact area, at that energy in the centre-of-mass frame, by our own quadrature. A calculated curve counts only where it's positive, so the pair's attraction is left out. The nuclear stopping is the energy that the moving atom loses to one at rest, integrated over the impact area, and so is that area times half its loss in a head-on collision. It's for the elements' mean masses, and leaves out electronic stopping.", "values": [{"energy_eV": 100, "area_Å²": {"r²SCAN": 1.35, "LDA": 1.33, "PBE0": 1.34, "ωB97M-V": 1.35, "Hartree–Fock": 1.35, "MP2": 1.35, "CCSD(T)": 1.35, "ZBL": 1.58, "Kr–C": 1.91, "Molière": 2.2}, "formulas'_errors_in_%_of_r²SCAN's_area": {"ZBL": 17.1, "Kr–C": 41.8, "Molière": 63.7}, "nuclear_stopping": {"C on Ne": {"energy_in_the_laboratory_eV": 160, "eV_Å²": {"r²SCAN": 100.0, "ZBL": 118.0}}, "Ne on C": {"energy_in_the_laboratory_eV": 268, "eV_Å²": {"r²SCAN": 169.0, "ZBL": 198.0}}}}, {"energy_eV": 300, "area_Å²": {"r²SCAN": 0.719, "LDA": 0.714, "PBE0": 0.718, "ωB97M-V": 0.719, "Hartree–Fock": 0.72, "MP2": 0.719, "CCSD(T)": 0.72, "ZBL": 0.728, "Kr–C": 0.868, "Molière": 0.929}, "formulas'_errors_in_%_of_r²SCAN's_area": {"ZBL": 1.3, "Kr–C": 20.7, "Molière": 29.1}, "nuclear_stopping": {"C on Ne": {"energy_in_the_laboratory_eV": 479, "eV_Å²": {"r²SCAN": 161.0, "ZBL": 163.0}}, "Ne on C": {"energy_in_the_laboratory_eV": 804, "eV_Å²": {"r²SCAN": 270.0, "ZBL": 274.0}}}}, {"energy_eV": 1000, "area_Å²": {"r²SCAN": 0.288, "LDA": 0.286, "PBE0": 0.288, "ωB97M-V": 0.288, "Hartree–Fock": 0.288, "MP2": 0.288, "CCSD(T)": 0.288, "ZBL": 0.27, "Kr–C": 0.31, "Molière": 0.306}, "formulas'_errors_in_%_of_r²SCAN's_area": {"ZBL": -6.3, "Kr–C": 7.5, "Molière": 6.3}, "nuclear_stopping": {"C on Ne": {"energy_in_the_laboratory_eV": 1595, "eV_Å²": {"r²SCAN": 215.0, "ZBL": 201.0}}, "Ne on C": {"energy_in_the_laboratory_eV": 2680, "eV_Å²": {"r²SCAN": 361.0, "ZBL": 338.0}}}}, {"energy_eV": 3000, "area_Å²": {"r²SCAN": 0.0954, "LDA": 0.0951, "PBE0": 0.0954, "ωB97M-V": 0.0954, "Hartree–Fock": 0.0954, "MP2": 0.0954, "CCSD(T)": 0.0954, "ZBL": 0.0908, "Kr–C": 0.101, "Molière": 0.0965}, "formulas'_errors_in_%_of_r²SCAN's_area": {"ZBL": -4.8, "Kr–C": 5.7, "Molière": 1.2}, "nuclear_stopping": {"C on Ne": {"energy_in_the_laboratory_eV": 4786, "eV_Å²": {"r²SCAN": 214.0, "ZBL": 203.0}}, "Ne on C": {"energy_in_the_laboratory_eV": 8040, "eV_Å²": {"r²SCAN": 359.0, "ZBL": 342.0}}}}]}, "electronic_states": {"about": "In r²SCAN. The screening is the energy as a share of the bare nuclei's repulsion. The spin is the excess of electrons with one spin over those with the other, or 2S. Where S² is well over S(S + 1), the determinant mixes several spin states, and its spin needn't be the true ground state's. Other methods' spins are given where their lowest configuration's differs. A dipole is positive if the second atom's end is. The next configuration's energy is over the lowest's, and is given only where one that was run lies within 1 eV. It has to differ in its numbers of σ, π, δ or φ electrons, or of doubly filled orbitals.", "values": [{"distance_Å": 0.07, "screening": 0.641, "electrons": "10 σ, 6 π", "spin": 2, "S²": 2.01, "highest_filled_level_eV": -7.87, "dipole_D": -0.59, "starts_tried": 7}, {"distance_Å": 0.1, "screening": 0.548, "electrons": "10 σ, 6 π", "spin": 2, "S²": 2.02, "highest_filled_level_eV": -7.43, "dipole_D": -1.03, "starts_tried": 9}, {"distance_Å": 0.125, "screening": 0.482, "electrons": "10 σ, 6 π", "spin": 2, "S²": 2.02, "highest_filled_level_eV": -7.23, "dipole_D": -1.36, "starts_tried": 10}, {"distance_Å": 0.15, "screening": 0.424, "electrons": "10 σ, 6 π", "spin": 2, "S²": 2.03, "highest_filled_level_eV": -6.68, "dipole_D": -1.63, "starts_tried": 10}, {"distance_Å": 0.2, "screening": 0.336, "electrons": "10 σ, 6 π", "spin": 2, "S²": 2.04, "highest_filled_level_eV": -6.03, "dipole_D": -2.07, "starts_tried": 11}, {"distance_Å": 0.25, "screening": 0.276, "electrons": "10 σ, 6 π", "spin": 2, "S²": 2.32, "highest_filled_level_eV": -5.78, "dipole_D": -2.24, "next_configuration_eV": 0.96, "starts_tried": 13}, {"distance_Å": 0.3, "screening": 0.232, "electrons": "11 σ, 5 π", "spin": 2, "S²": 2.0, "highest_filled_level_eV": -4.32, "dipole_D": -1.94, "spin_in_other_methods": {"Hartree–Fock": 4}, "next_configuration_eV": 0.51, "starts_tried": 14}, {"distance_Å": 0.35, "screening": 0.193, "electrons": "11 σ, 5 π", "spin": 2, "S²": 2.0, "highest_filled_level_eV": -3.71, "dipole_D": -1.7, "next_configuration_eV": 0.64, "starts_tried": 12}, {"distance_Å": 0.4, "screening": 0.158, "electrons": "11 σ, 5 π", "spin": 2, "S²": 2.0, "highest_filled_level_eV": -3.58, "dipole_D": -1.71, "next_configuration_eV": 0.7, "starts_tried": 12}, {"distance_Å": 0.45, "screening": 0.128, "electrons": "11 σ, 5 π", "spin": 2, "S²": 2.0, "highest_filled_level_eV": -3.57, "dipole_D": -1.61, "next_configuration_eV": 0.82, "starts_tried": 12}, {"distance_Å": 0.5, "screening": 0.103, "electrons": "11 σ, 5 π", "spin": 2, "S²": 2.0, "highest_filled_level_eV": -3.62, "dipole_D": -1.46, "next_configuration_eV": 0.64, "starts_tried": 13}, {"distance_Å": 0.6, "screening": 0.0668, "electrons": "11 σ, 5 π", "spin": 2, "S²": 2.0, "highest_filled_level_eV": -3.28, "dipole_D": -1.62, "next_configuration_eV": 0.03, "starts_tried": 13}, {"distance_Å": 0.7, "screening": 0.0434, "electrons": "10 σ, 6 π", "spin": 2, "S²": 2.0, "highest_filled_level_eV": -2.61, "dipole_D": 5.37, "next_configuration_eV": 0.94, "starts_tried": 11}, {"distance_Å": 0.8, "screening": 0.0284, "electrons": "10 σ, 6 π", "spin": 2, "S²": 2.01, "highest_filled_level_eV": -2.92, "dipole_D": 5.21, "starts_tried": 11}, {"distance_Å": 0.9, "screening": 0.019, "electrons": "10 σ, 6 π", "spin": 2, "S²": 2.01, "highest_filled_level_eV": -3.51, "dipole_D": 4.89, "starts_tried": 11}, {"distance_Å": 1.0, "screening": 0.013, "electrons": "10 σ, 6 π", "spin": 2, "S²": 2.01, "highest_filled_level_eV": -4.09, "dipole_D": 4.55, "starts_tried": 9}, {"distance_Å": 1.1, "screening": 0.00919, "electrons": "10 σ, 6 π", "spin": 2, "S²": 2.02, "highest_filled_level_eV": -4.56, "dipole_D": 4.19, "starts_tried": 8}, {"distance_Å": 1.2, "screening": 0.00666, "electrons": "10 σ, 6 π", "spin": 2, "S²": 2.02, "highest_filled_level_eV": -4.92, "dipole_D": 3.77, "starts_tried": 8}, {"distance_Å": 1.3, "screening": 0.0049, "electrons": "10 σ, 6 π", "spin": 2, "S²": 2.02, "highest_filled_level_eV": -5.19, "dipole_D": 3.31, "starts_tried": 7}, {"distance_Å": 1.4, "screening": 0.00362, "electrons": "10 σ, 6 π", "spin": 2, "S²": 2.02, "highest_filled_level_eV": -5.4, "dipole_D": 2.83, "starts_tried": 7}, {"distance_Å": 1.5, "screening": 0.00265, "electrons": "10 σ, 6 π", "spin": 2, "S²": 2.02, "highest_filled_level_eV": -5.59, "dipole_D": 2.37, "starts_tried": 7}, {"distance_Å": 1.6, "screening": 0.00191, "electrons": "10 σ, 6 π", "spin": 2, "S²": 2.02, "highest_filled_level_eV": -5.75, "dipole_D": 1.94, "starts_tried": 8}, {"distance_Å": 1.8, "screening": 0.000926, "electrons": "10 σ, 6 π", "spin": 2, "S²": 2.01, "highest_filled_level_eV": -6.03, "dipole_D": 1.26, "starts_tried": 9}, {"distance_Å": 2.0, "screening": 0.000391, "electrons": "10 σ, 6 π", "spin": 2, "S²": 2.01, "highest_filled_level_eV": -6.23, "dipole_D": 0.78, "next_configuration_eV": 0.73, "starts_tried": 9}, {"distance_Å": 2.2, "screening": 0.000126, "electrons": "10 σ, 6 π", "spin": 2, "S²": 2.01, "highest_filled_level_eV": -6.37, "dipole_D": 0.47, "next_configuration_eV": 0.39, "starts_tried": 10}, {"distance_Å": 2.4, "screening": 8.11e-06, "electrons": "10 σ, 6 π", "spin": 2, "S²": 2.01, "highest_filled_level_eV": -6.46, "dipole_D": 0.28, "next_configuration_eV": 0.21, "starts_tried": 10}]}, "convergence_with_the_basis": [{"distance_Å": 0.125, "r²SCAN_eV": {"double_zeta": 3333.2, "triple_zeta": 3328.5, "quadruple_zeta": 3328.3}, "triple_over_quadruple_in_%": 0.0}, {"distance_Å": 0.4, "r²SCAN_eV": {"double_zeta": 344.9, "triple_zeta": 341.5, "quadruple_zeta": 341.3}, "triple_over_quadruple_in_%": 0.1}, {"distance_Å": 0.8, "r²SCAN_eV": {"double_zeta": 31.49, "triple_zeta": 30.72, "quadruple_zeta": 30.67}, "triple_over_quadruple_in_%": 0.2}, {"distance_Å": 1.3, "r²SCAN_eV": {"double_zeta": 3.387, "triple_zeta": 3.26, "quadruple_zeta": 3.246}, "triple_over_quadruple_in_%": 0.4}], "against_VASP": {"about": "How close VASP's PAW files can come. These are other runs than those above: r²SCAN without spin and with Fermi smearing of 0.3 eV, for the pair and its atoms, so that both codes treat spin and occupations alike. The values are free energies. VASP had its PBE-made files, a cubic box of 11 Å and the stated cutoff. Its error is against PySCF with all electrons, and includes those of its frozen cores, its overlapping spheres, its cutoff and its box, and that of PySCF's basis. The box's reached 3.5% in tests with Cs, at 3 eV. VASP's error is given as a percentage only where the all-electron repulsion is over 3 eV. A null is a run that didn't converge or finish, as VASP's may not where its spheres overlap far.", "values": [{"distance_Å": 0.45, "all_electrons_eV": 244.8, "VASP_eV": {"C and Ne at 400 eV": 274.2, "C_h_GW and Ne_GW at 900 eV": 242.6}, "error_in_%": {"C and Ne at 400 eV": 12.0, "C_h_GW and Ne_GW at 900 eV": -0.9}}, {"distance_Å": 0.5, "all_electrons_eV": 177.1, "VASP_eV": {"C and Ne at 400 eV": 199.6, "C_h_GW and Ne_GW at 900 eV": 176.4}, "error_in_%": {"C and Ne at 400 eV": 12.7, "C_h_GW and Ne_GW at 900 eV": -0.4}}, {"distance_Å": 0.6, "all_electrons_eV": 95.08, "VASP_eV": {"C and Ne at 400 eV": 106.2, "C_h_GW and Ne_GW at 900 eV": 95.49}, "error_in_%": {"C and Ne at 400 eV": 11.7, "C_h_GW and Ne_GW at 900 eV": 0.4}}, {"distance_Å": 0.7, "all_electrons_eV": 52.8, "VASP_eV": {"C and Ne at 400 eV": 57.54, "C_h_GW and Ne_GW at 900 eV": 53.27}, "error_in_%": {"C and Ne at 400 eV": 9.0, "C_h_GW and Ne_GW at 900 eV": 0.9}}, {"distance_Å": 0.8, "all_electrons_eV": 30.31, "VASP_eV": {"C and Ne at 400 eV": 32.55, "C_h_GW and Ne_GW at 900 eV": 30.61}, "error_in_%": {"C and Ne at 400 eV": 7.4, "C_h_GW and Ne_GW at 900 eV": 1.0}}, {"distance_Å": 0.9, "all_electrons_eV": 18.03, "VASP_eV": {"C and Ne at 400 eV": 19.41, "C_h_GW and Ne_GW at 900 eV": 18.19}, "error_in_%": {"C and Ne at 400 eV": 7.7, "C_h_GW and Ne_GW at 900 eV": 0.9}}, {"distance_Å": 1.0, "all_electrons_eV": 11.19, "VASP_eV": {"C and Ne at 400 eV": 12.07, "C_h_GW and Ne_GW at 900 eV": 11.28}, "error_in_%": {"C and Ne at 400 eV": 7.9, "C_h_GW and Ne_GW at 900 eV": 0.8}}, {"distance_Å": 1.1, "all_electrons_eV": 7.257, "VASP_eV": {"C and Ne at 400 eV": 7.753, "C_h_GW and Ne_GW at 900 eV": 7.322}, "error_in_%": {"C and Ne at 400 eV": 6.8, "C_h_GW and Ne_GW at 900 eV": 0.9}}, {"distance_Å": 1.2, "all_electrons_eV": 4.889, "VASP_eV": {"C and Ne at 400 eV": 5.129, "C_h_GW and Ne_GW at 900 eV": 4.935}, "error_in_%": {"C and Ne at 400 eV": 4.9, "C_h_GW and Ne_GW at 900 eV": 1.0}}, {"distance_Å": 1.3, "all_electrons_eV": 3.38, "VASP_eV": {"C and Ne at 400 eV": 3.498, "C_h_GW and Ne_GW at 900 eV": 3.414}, "error_in_%": {"C and Ne at 400 eV": 3.5, "C_h_GW and Ne_GW at 900 eV": 1.0}}, {"distance_Å": 1.4, "all_electrons_eV": 2.372, "VASP_eV": {"C and Ne at 400 eV": 2.43, "C_h_GW and Ne_GW at 900 eV": 2.396}}, {"distance_Å": 1.5, "all_electrons_eV": 1.679, "VASP_eV": {"C and Ne at 400 eV": 1.711, "C_h_GW and Ne_GW at 900 eV": 1.695}}, {"distance_Å": 1.6, "all_electrons_eV": 1.198, "VASP_eV": {"C and Ne at 400 eV": 1.212, "C_h_GW and Ne_GW at 900 eV": 1.208}}]}, "run_times": ["a free atom's levels in PySCF, in r²SCAN and then Hartree–Fock, to choose its frozen core, 2 runs (1 atoms): 2 s each on 16 vCPUs (AMD EPYC).", "all-electron runs of a free atom in PySCF: a search of its configurations in r²SCAN, and then LDA, PBE0, ωB97M-V, Hartree–Fock, MP2 and CCSD(T), 2 runs (1 atoms): 5 to 6 s each on 16 vCPUs (AMD EPYC).", "all-electron runs of the pair at each distance in PySCF: a search of its configurations in r²SCAN, and then LDA, PBE0, ωB97M-V, Hartree–Fock, MP2 and CCSD(T) (2 atoms): 493 s on 16 vCPUs (AMD EPYC).", "a search of the pair's configurations, in all-electron Hartree–Fock in PySCF (2 atoms): 25 s on 16 vCPUs (AMD EPYC).", "all-electron r²SCAN single points without spin in PySCF, of the pair and its atoms (2 atoms): 22 s on 16 vCPUs (AMD EPYC)."]}